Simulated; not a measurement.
{"formula": "CeAu2Al2", "space_group": "P4/nmm", "property": "shifts of the vibrations at Γ with pressure", "method": {"name": "harmonic modes at Γ, from force constants by displacements in r²SCAN, in cells with 2% less and more volume, with the shape and atoms relaxed, in the same magnetic order", "program": "The DFT code, with our own scripts for the modes and their slopes", "known_error": "In our only test on a metal, Sb, the slope was nearly twice the measured one, while in 14 insulators without moments, half of 62 measured slopes, all under 10 cm⁻¹ per GPa, were met within 0.4."}, "notes": ["A Grüneisen parameter is −d ln ν/d ln V, and a slope is that times the frequency over the bulk modulus, both at zero pressure and 0 K.", "In our tests, two codes' Grüneisen parameters differed by up to 0.15 for lines above 170 cm⁻¹, and mostly by up to 0.4 for those from 90 to 150, and none under 90 was compared. For a line near 90 cm⁻¹ that pressure softens fast, they were −5.9 and −4.4.", "In our tests on 20 non-magnetic metals in r²SCAN, 1.5 times the k-points along each axis changed the highest line's Grüneisen parameter by 3% or less in 18, and by 10 and 14% in the other two.", "The magnetic order lowers the symmetry, and so splits some lines. Their means are given.", "The k-points can move a metal's low modes far: in our tests a denser mesh raised one by half in one metal, and made a large imaginary one real in another.", "The values leave out spin–orbit coupling.", "The remaining notes are on the crystal's structure and ground state.", "r²SCAN leaves the 4f electron of trivalent Ce at the Fermi level, which can make an insulator a metal. A partly filled 4f shell has several states in r²SCAN, and a calculation can end in one that is up to 0.1 eV per atom above the lowest.", "r²SCAN can give a metal moments that are too large, or that the real one lacks, and can choose the wrong order."], "caution": "Some of these results are doubtful; see the notes after them.", "values": {"highest_mode_slope_cm-1_per_GPa": 6.8, "highest_mode_gruneisen_parameter": 2.13, "least_gruneisen_parameter_of_modes_from_50_cm-1": 1.4, "modes": [{"frequency_cm-1": 56, "symmetry": "Eg", "allowed_in": "Raman", "gruneisen_parameter": 2.7, "slope_cm-1_per_GPa": 1.5, "kinetic_energy_and_motion": "Au 86%"}, {"frequency_cm-1": 57, "symmetry": "Eu", "allowed_in": "infrared", "gruneisen_parameter": 1.5, "slope_cm-1_per_GPa": 0.9, "kinetic_energy_and_motion": "Au 93%"}, {"frequency_cm-1": 65, "symmetry": "Eg", "allowed_in": "Raman", "gruneisen_parameter": 1.4, "slope_cm-1_per_GPa": 0.9, "kinetic_energy_and_motion": "Au 90%"}, {"frequency_cm-1": 69, "symmetry": "B1g", "allowed_in": "Raman", "gruneisen_parameter": 2.5, "slope_cm-1_per_GPa": 1.7, "kinetic_energy_and_motion": "Au 100%"}, {"frequency_cm-1": 93, "symmetry": "Eg", "allowed_in": "Raman", "gruneisen_parameter": 2.2, "slope_cm-1_per_GPa": 2.0, "kinetic_energy_and_motion": "Ce 90%"}, {"frequency_cm-1": 93, "symmetry": "A1g", "allowed_in": "Raman", "gruneisen_parameter": 2.2, "slope_cm-1_per_GPa": 2.0, "kinetic_energy_and_motion": "Ce 99%"}, {"frequency_cm-1": 95, "symmetry": "A2u", "allowed_in": "infrared", "gruneisen_parameter": 2.2, "slope_cm-1_per_GPa": 2.1, "kinetic_energy_and_motion": "Au 68%, Ce 29%"}, {"frequency_cm-1": 102, "symmetry": "Eu", "allowed_in": "infrared", "gruneisen_parameter": 2.4, "slope_cm-1_per_GPa": 2.4, "kinetic_energy_and_motion": "Ce 74%, Au 26%"}, {"frequency_cm-1": 102, "symmetry": "A2u", "allowed_in": "infrared", "gruneisen_parameter": 2.1, "slope_cm-1_per_GPa": 2.1, "kinetic_energy_and_motion": "Au 54%, Ce 45%"}, {"frequency_cm-1": 106, "symmetry": "A1g", "allowed_in": "Raman", "gruneisen_parameter": 1.9, "slope_cm-1_per_GPa": 2.0, "kinetic_energy_and_motion": "Au 96%"}, {"frequency_cm-1": 243, "symmetry": "B1g", "allowed_in": "Raman", "gruneisen_parameter": 1.78, "slope_cm-1_per_GPa": 4.3, "kinetic_energy_and_motion": "Al 100%"}, {"frequency_cm-1": 248, "symmetry": "Eu", "allowed_in": "infrared", "gruneisen_parameter": 1.97, "slope_cm-1_per_GPa": 4.8, "kinetic_energy_and_motion": "Al 91%"}, {"frequency_cm-1": 253, "symmetry": "A2u", "allowed_in": "infrared", "gruneisen_parameter": 1.82, "slope_cm-1_per_GPa": 4.6, "kinetic_energy_and_motion": "Al 92%"}, {"frequency_cm-1": 256, "symmetry": "Eu", "allowed_in": "infrared", "gruneisen_parameter": 1.64, "slope_cm-1_per_GPa": 4.2, "kinetic_energy_and_motion": "Al 92%"}, {"frequency_cm-1": 270, "symmetry": "Eg", "allowed_in": "Raman", "gruneisen_parameter": 1.58, "slope_cm-1_per_GPa": 4.3, "kinetic_energy_and_motion": "Al 91%"}, {"frequency_cm-1": 286, "symmetry": "Eg", "allowed_in": "Raman", "gruneisen_parameter": 1.99, "slope_cm-1_per_GPa": 5.7, "kinetic_energy_and_motion": "Al 92%"}, {"frequency_cm-1": 312, "symmetry": "A2u", "allowed_in": "infrared", "gruneisen_parameter": 2.16, "slope_cm-1_per_GPa": 6.7, "kinetic_energy_and_motion": "Al 95%"}, {"frequency_cm-1": 322, "symmetry": "A1g", "allowed_in": "Raman", "gruneisen_parameter": 2.13, "slope_cm-1_per_GPa": 6.8, "kinetic_energy_and_motion": "Al 97%"}], "bulk_modulus_GPa": 101, "percent_change_of_axes_for_1_percent_of_volume": {"a": 0.36, "c": 0.27}}, "structure": {"origin_choice": 2, "cell": {"a": 4.429, "c": 10.401}, "sites": [["Ce", "2c", 0.25, 0.25, 0.2502], ["Au", "2a", 0.75, 0.25, 0], ["Au", "2c", 0.25, 0.25, 0.6295], ["Al", "2b", 0.75, 0.25, 0.5], ["Al", "2c", 0.25, 0.25, 0.8708]], "relaxed_in": "r²SCAN", "starting_structure": "a calculated one from the Materials Project"}, "ground_state": {"method": "r²SCAN", "program": "dft", "energy_above_hull_meV_per_atom": 0, "magnetic_order": "antiferromagnetic"}, "notes_on_the_results": {"notes": ["If it's really a metal, free electrons largely hide the infrared lines.", "A separate calculation of its harmonic spectrum, by frozen waves, found no imaginary mode at its own wavevectors."]}, "run_times": {"this_property": ["r²SCAN relaxation in a fixed cell, 6 runs (20 atoms, 216 k-points, spin-polarised): from 94 s (1 step) to 3.8 min (3 steps) on 16 vCPUs (AMD EPYC), summing to 14 min.", "r²SCAN finite-difference Γ-point phonons with their ground state, 3 runs (20 atoms, 216 k-points, spin-polarised): 82 to 89 min each on 16 vCPUs (Intel Xeon), summing to 4.2 h.", "Together these used 71 vCPU-hours."]}}